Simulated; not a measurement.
{"formula": "Sr4TaVO8", "space_group": "Cmmm", "property": "magnetic ground state among collinear orders", "method": {"name": "r²SCAN+U (U = 1 eV on V)", "program": "dft", "known_error": "On oxides and halides with a U in our tests, it told rightly whether a magnet has a net moment or is an antiferromagnet in 158 of 184, missed measured ordered moments by 0.3 μB on average, and gave an order to 10 of 11 that really have none. Its competing phases and elements may have used one too. Put on one zero, their energies agreed within 0.13 meV per atom in nine of ten, but about one magnetic run in fifty ended in another state."}, "notes": ["The moments are spins alone, and a site's is that within a sphere whose radius is about 0.4 of its atom's shortest bond.", "The values with spin–orbit coupling rest on a further run, with no atom moved and the spins started along c. All the others leave it out.", "In our tests on oxides, the gap in r²SCAN with a U missed measured ones by 0.5 eV on average, and was about as often too wide as too narrow."], "caution": "Some of these results are doubtful; see the notes after them.", "structure": {"cell": {"a": 5.613, "b": 12.602, "c": 5.574}, "sites": [["Sr", "4i", 0, 0.3561, 0], ["Sr", "4j", 0, 0.1475, 0.5], ["Ta", "2a", 0, 0, 0], ["V", "2c", 0.5, 0, 0.5], ["O", "4i", 0, 0.1603, 0], ["O", "4j", 0, 0.34, 0.5], ["O", "8o", 0.2475, 0, 0.2474]], "relaxed_in": "r²SCAN+U (U = 1 eV on V)", "starting_structure": "a guess, made by putting other elements into another crystal's structure, and relaxing or resizing it with learned potentials"}, "values": {"magnetic_order": "antiferromagnetic", "kind_of_order_is_decided_in_this_method": true, "net_moment_μB_per_formula_unit": 0.0, "site_moments_μB": {"V": [1.47, -1.47]}, "with_spin_orbit": {"sizes_of_spin_moments_μB": {"V": 1.47}}, "without_it_on_the_same_k_points": {"sizes_of_spin_moments_μB": {"V": 1.47}}, "list_of_orders": [{"order": "the ground state's order (spins opposed in all of the V–V pairs at 5.58 Å, all at 5.62 Å and half at 6.90 Å)", "energy_meV_per_magnetic_atom": -26}, {"order": "spins opposed in all of the V–V pairs at 5.58 Å, none at 5.62 Å and all at 6.90 Å", "energy_meV_per_magnetic_atom": -15.7}, {"order": "spins opposed in all of the V–V pairs at 5.58 Å, none at 5.62 Å and none at 6.90 Å", "energy_meV_per_magnetic_atom": -15.5}, {"order": "spins opposed in none of the V–V pairs at 5.58 Å, all at 5.62 Å and half at 6.90 Å", "energy_meV_per_magnetic_atom": -13.7}, {"order": "parallel spins", "energy_meV_per_magnetic_atom": 0}]}, "ground_state": {"method": "r²SCAN+U", "program": "dft", "energy_above_hull_meV_per_atom": 0}, "notes_on_the_results": {"notes": ["By their coarse meshes of k-points, the list's energies can be several meV off.", "Spins are opposed in all of the V–V pairs at 5.57 Å and in all at 5.61 Å. The spins form alternating (111) layers, 3.8 Å apart.", "This is the lowest state found from seven collinear starts. The list's distances and energies, per V, are from rougher runs with fewer k-points, on the structure relaxed from parallel spins. With the two compared states relaxed and with the full k-points, this state lies 26 meV per V below parallel spins. The list leaves out further states, from −0.5 up.", "The electrons with a U may settle in several states, and this is the lowest that a search found in this cell."]}}